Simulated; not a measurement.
{"series": "RhF6* → RhF5* + F*, on the clean faces of conductors", "what_changes": "the face", "about": "These values are gathered from the members' own records, and the series may have further members that aren't given here. A pair of members is compared in the methods that have both. The methods disagree on it if two put it in opposite orders, each by more than any stated margin, and it's otherwise too close to tell if one is within that margin. Signs are counted likewise. A percentage is null where the mean size is within the margin. Agreement between methods doesn't show that they're right.", "quantities": [{"quantity": "the reaction's energy, in eV", "methods_and_checks": ["Plane-wave PAW DFT. rev-vdW-DF2 made the structures and vibrations, from starts that learned potentials proposed, and r²SCAN+rVV10, optB88-vdW and RPBE are single points on those structures. optB88-vdW is close kin to rev-vdW-DF2, so their agreement shows little, and RPBE has no dispersion, so it binds large fragments too weakly. A star marks what is adsorbed. Each fragment is alone in its cell on a clean face, where a film that grows is crowded and rough. Energies are electronic, with no zero-point energy unless they say so. Against 9 binding energies of H, O and small molecules on Ru, Rh and Ir, derived from measurements, the mean absolute error was 0.33 eV (29% of the mean size) in rev-vdW-DF2, 0.49 (43%) in r²SCAN+rVV10, 0.33 (29%) in optB88-vdW and 0.29 (25%) in RPBE. In rev-vdW-DF2, all of them were too strong. RPBE's error is mostly that of NH₃ and two alkanes, which it binds too weakly or not at all. In rev-vdW-DF2, 7 differences between them of over 0.2 eV (0.61 on average) were 25% off, and 100% had the right sign. So rev-vdW-DF2 missed our pass mark (0.2 eV and 25%, with differences under 50% off and 85% right in sign). Trends between faces are barely tested. No measured case had a halogen, a precursor or a large ligand, or was on Mo or a compound. In all 26 whole reactions that were checked against tabulated enthalpies (of metal halides, carbonyls and RuO₄), all four methods put the way from the gaseous precursor to the film too far uphill, by a mean 1.6 to 1.9 eV a molecule (47% to 57% of the mean size). Their spread doesn't show this error, and how it's shared among the steps is unknown."], "members": [{"member": "MnP-type RhSi(011)", "note": "RhF6* is taken as it lands from the gas, with no full bond from its Rh to the slab. A form with one may be much lower, and may be the one in which it lands on another face.", "rev-vdW-DF2": -2.76, "r²SCAN+rVV10": -3.01, "optB88-vdW": -2.75, "RPBE": -2.4}, {"member": "Rh(111)", "note": "RhF6* is taken as it lands from the gas, with no full bond from its Rh to the slab. A form with one may be much lower, and may be the one in which it lands on another face. RhF6* has a moment, but r²SCAN+rVV10 would make the whole slab a magnet. So that method ran without spin, and its energy includes rev-vdW-DF2's change with spin, of -0.07 eV.", "rev-vdW-DF2": -1.2, "r²SCAN+rVV10": -1.62, "optB88-vdW": -1.16, "RPBE": -0.67}, {"member": "RhAl(110)", "note": "RhF6* is taken as it lands from the gas, with no full bond from its Rh to the slab. A form with one may be much lower, and may be the one in which it lands on another face.", "rev-vdW-DF2": -3.31, "r²SCAN+rVV10": -3.48, "optB88-vdW": -3.47, "RPBE": -3.27}], "agreement": {"margin": 0.05, "all methods but RPBE": {"on_each_member's_sign": {"agree": 3, "disagree": 0}, "on_each_pair's_order": {"agree": 3, "disagree": 0}}, "all methods": {"on_each_member's_sign": {"agree": 3, "disagree": 0}, "on_each_pair's_order": {"agree": 3, "disagree": 0}}, "r²SCAN+rVV10 against rev-vdW-DF2": {"on_each_member's_sign": {"agree": 3, "disagree": 0}, "on_each_pair's_order": {"agree": 3, "disagree": 0}, "mean_difference": -0.28, "mean_absolute_difference_as_percent_of_the_mean_size": 11.6, "mean_absolute_difference_in_changes_between_members_as_percent_of_their_mean_size": 11.8}, "optB88-vdW against rev-vdW-DF2": {"on_each_member's_sign": {"agree": 3, "disagree": 0}, "on_each_pair's_order": {"agree": 3, "disagree": 0}, "mean_difference": -0.0367, "mean_absolute_difference_as_percent_of_the_mean_size": 2.9, "mean_absolute_difference_in_changes_between_members_as_percent_of_their_mean_size": 9.5}, "RPBE against rev-vdW-DF2": {"on_each_member's_sign": {"agree": 3, "disagree": 0}, "on_each_pair's_order": {"agree": 3, "disagree": 0}, "mean_difference": 0.31, "mean_absolute_difference_as_percent_of_the_mean_size": 12.8, "mean_absolute_difference_in_changes_between_members_as_percent_of_their_mean_size": 23.2}}}, {"quantity": "the barrier, as the rise from the reactants to the highest of them, the top and the products, in eV", "methods_and_checks": ["Plane-wave PAW DFT. rev-vdW-DF2 made the structures and vibrations, from starts that learned potentials proposed, and r²SCAN+rVV10, optB88-vdW and RPBE are single points on those structures. optB88-vdW is close kin to rev-vdW-DF2, so their agreement shows little, and RPBE has no dispersion, so it binds large fragments too weakly. A star marks what is adsorbed. Each fragment is alone in its cell on a clean face, where a film that grows is crowded and rough. Energies are electronic, with no zero-point energy unless they say so. Against 15 barriers of small molecules on Ru, Rh, Ir and NiAl, derived from measurements (three are those of functionals that match molecular beams, one of them RPBE), the mean absolute error was 0.41 eV (46% of the mean size) in rev-vdW-DF2, 0.50 (55%) in r²SCAN+rVV10, 0.35 (39%) in optB88-vdW and 0.16 (18%) in RPBE. On average rev-vdW-DF2 put the 7 from the gas 0.56 eV (77%) too low, the 5 splittings on the surface 0.29 eV (31%) too low and the 3 recombinations 0.28 eV (22%) too high. In rev-vdW-DF2, 29 differences between them of over 0.2 eV (0.87 on average) were 58% off, and 86% had the right sign. So rev-vdW-DF2 missed our pass mark (0.2 eV and 25%, with differences under 50% off and 85% right in sign). RPBE met it. Trends between faces are barely tested. No measured case had a halogen, a precursor or a large ligand, or was on Mo or a silicide. In all 26 whole reactions that were checked against tabulated enthalpies (of metal halides, carbonyls and RuO₄), all four methods put the way from the gaseous precursor to the film too far uphill, by a mean 1.6 to 1.9 eV a molecule (47% to 57% of the mean size). Their spread doesn't show this error, and how it's shared among the steps is unknown."]}]}